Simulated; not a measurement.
{"formula": "La2Cu0.25Pd0.75O4", "space_group": "I4/mmm", "property": "random alloy", "of": {"alloy": "La2Cu1-xPdxO4", "x": 0.75}, "method": {"name": "r²SCAN on a special quasirandom cell of 112 atoms, at 0 K and without the entropy of mixing; the gap is HSE06's without spin–orbit coupling, from that cell's highest filled level to its lowest empty one", "program": "The DFT code, and icet 4.0 for the arrangement", "known_error": "In our tests on nine magnetic oxides of copper, HSE06's gap was always wider than the measured one, by 1.4 eV on average."}, "notes": ["The gap is that of one small arrangement, whose outermost levels may lie on a few atoms, so it can differ in a larger cell.", "In our tests two codes' mixing energies differed by up to 1.3 meV per atom, which here would be 0.05 eV in the interaction parameter.", "Without a U, r²SCAN's gap in a compound with moments on an open d shell can be several times too narrow, or missing.", "HSE06 can hold up the moments of an open d shell, and open a false gap in a compound that is really a metal, or make a real gap far too wide.", "r²SCAN can choose the wrong magnetic order for an end member, or give one to a crystal that really has none.", "The cell holds only 4 Cu atoms, so it is a rough stand-in for a random alloy.", "The distances are means over each shared site's 4 nearest atoms.", "r²SCAN binds monovalent Cu in oxides too weakly against divalent Cu and the metal, by about 0.1 eV for each Cu atom in our test against measurement. So it makes Cu₂O unstable against CuO and Cu, though the real one is stable."], "values": {"band_gap_eV": 1.56, "mixing_energy_meV_per_atom": -11.4, "interaction_parameter_eV_per_shared_site": -0.424, "formation_energy_eV_per_atom": -2.843, "net_spin_moment_μB_per_atom": 0.0, "mean_sizes_of_spin_moments_in_atomic_spheres_μB": {"Cu": 0.5}, "density_g_per_cm3": 6.96, "volume_Å3_per_atom": 14.9, "volume_above_vegards_law_percent": 1.2, "mean_nearest_neighbour_distances_Å": {"Cu–O": 1.98, "Pd–O": 2.06}}, "structure": {"cell": {"a": 4.037, "c": 12.804}, "sites": [["La", "4e", 0, 0, 0.3484], [{"Cu": 0.25, "Pd": 0.75}, "2a", 0, 0, 0], ["O", "4c", 0, 0.5, 0], ["O", "4d", 0, 0.5, 0.25]], "relaxed_in": "r²SCAN", "starting_structure": "one between the relaxed La2CuO4 and La2PdO4, both begun in the structure of La2CuO4, which is a calculated one from the Materials Project"}, "ground_state": {"method": "r²SCAN", "program": "dft", "energy_above_hull_meV_per_atom": 22}, "notes_on_the_results": {"notes": ["By a learned potential, La2PdO4 would distort in this structure and gain 24 meV per atom. Its energy and volume leave that out, while the alloy's cell was free to distort, so the mixing energy may be too low, and the departure from Vegard's law may be the distortion's.", "Among measured and predicted phases the hull is of La2Pd2O5 (P4_2/m), La4CuO7 (C2/m) and La2O3 (P-3m1), and lies 33 meV per atom below the end members in this structure, from which the mixing energy is taken.", "The cell's spins were started in the antiferromagnetic order that was found for La2CuO4. No other start was tried, so a lower state may exist, and a real alloy's spins may be disordered. The mixing energy is taken from each end member's own lowest state, which for La2PdO4 has no moments.", "The structure is the supercell's average, in La2CuO4's symmetry, and the atoms lie up to 0.37 Å from its sites. A learned potential took the relaxation's first steps, and DFT finished it.", "The formation energy is relative to double hcp La, fcc Cu, fcc Pd (ferromagnetic in r²SCAN, unlike the real metal; the moments lower that metal by about 10 meV per Pd atom) and O₂ molecules."]}, "run_times": {"this_property": ["r²SCAN single point, 8 runs: from 5 s (7 atoms, 288 k-points, light settings) to 14 s (14 atoms, 144 k-points, spin-polarised, light settings) on 4 vCPUs (AMD EPYC), summing to 68 s.", "r²SCAN single point, 2 runs (14 atoms, spin-polarised): 7 s (144 k-points, light settings) and 9 s (200 k-points) on 16 vCPUs (AMD EPYC).", "r²SCAN relaxation, 2 runs (7 atoms, 400 k-points): 9 s (4 steps) and 10 s (6 steps) on 4 vCPUs (AMD EPYC).", "r²SCAN relaxation, 2 runs (spin-polarised): 7 s (7 atoms, 400 k-points, 6 steps) and 11 s (14 atoms, 200 k-points, 4 steps) on 16 vCPUs (AMD EPYC).", "r²SCAN single point with band energies, 3 runs (14 atoms, 200 k-points, spin-polarised): from 13 s (bands at 51 k-points) to 16 s (bands at 128 k-points) on 16 vCPUs (AMD EPYC), summing to 44 s.", "The learned potential PET-MAD, first guess at the structure, which DFT may not use (7 atoms): 11 s on 4 vCPUs (AMD EPYC).", "r²SCAN single point, 9 runs: from 5 s (7 atoms, 256 k-points, light settings) to 17 s (14 atoms, 128 k-points, spin-polarised, light settings) on 4 vCPUs (AMD EPYC), summing to 86 s.", "r²SCAN single point (14 atoms, 144 k-points, spin-polarised, light settings): 10 s on 16 vCPUs (AMD EPYC).", "r²SCAN single point (112 atoms, 60 k-points, spin-polarised): 7.4 min on 32 vCPUs (AMD EPYC).", "r²SCAN relaxation, 3 runs (spin-polarised, 6 steps): from 9 s (7 atoms, 400 k-points) to 11 min (112 atoms, 24 k-points) on 16 vCPUs (AMD EPYC), summing to 11 min.", "r²SCAN single point with band energies (7 atoms, 400 k-points, bands at 184 k-points): 13 s on 4 vCPUs (AMD EPYC).", "r²SCAN single point with band energies, 3 runs (112 atoms, 60 k-points, spin-polarised): from 13 min (bands at 65 k-points) to 14 min (bands at 30 k-points) on 32 vCPUs (AMD EPYC), summing to 40 min.", "The learned potential PET-OMat, relaxations of the shaken end members, with the choice of their supercell (112 atoms): 1.7 min on 4 vCPUs (Intel Xeon).", "icet and the learned potential PET-OMat, search for a special quasirandom structure, and its relaxation to start DFT from (112 atoms): 46 s on 4 vCPUs (Intel Xeon).", "HSE06 single point with band energies (112 atoms, 4 k-points, bands at 3 k-points, spin-polarised): 11 min on 32 vCPUs (Intel Xeon).", "Together these used 35 vCPU-hours.", "Its runs, timed or not, include those on its pure end members."]}}